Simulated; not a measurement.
{"material": "amorphous Al₀.₈Mg₀.₂O₁.₄ on GaN", "family": "amorphous insulators on GaN and silicon carbide", "design": {"channel": "GaN", "host": "Al", "guest": "Mg", "share": 0.2, "nitrogen": 0}, "what": "one cell of amorphous Al₀.₈Mg₀.₂O₁.₄", "formula": "Al40Mg10O70", "method": "Quenched from the melt with the learned potential PET-MAD, which also gave the vibrations, and relaxed with its cell in r²SCAN (our DFT code). The gap with vibrations is from one snapshot, so its difference from the gap at rest is noisy. A gap is at Γ. It passes over one filled level for every 20 anions, and up to as many empty ones that are spread over fewer than ten atoms. Our DFT code is version 0.2.0, and VASP is version 6.6.1, in our patched build r10. PET-MAD gives forces in two ways, as the gradient of its energy and by a quicker direct prediction, which needn't agree with it. This cell was quenched with the gradient, and the glasses in the method's own check against measurements with the direct forces. The optical permittivity is from r²SCAN in VASP.", "check_against_measurements": {"summary": "Barriers for holes were compared with 18 photoemission values from three groups, mostly of simple oxides on GaN. A change of insulator within one group's values was 0.63 eV off, against 1.03 eV for predicting no change, but among the metal oxides alone it was hardly better than predicting no change. Barriers for electrons failed the same check (1.6 eV off, no better than no change), and oxynitrides, the interface's own dipole and the other properties are unchecked.", "properties": {"barrier for holes": {"bar": "missed, with an error in a change of 0.63 eV, where 0.5 was allowed and predicting no change gives 1.03", "least_change_taken_as_resolved": "0.65 eV"}}, "failed": {"barrier for electrons": "an error in a change of 1.63 eV, against a bar of 0.50 and 1.60 for predicting no change"}}, "known_limit": "Against 12 measured cases on GaN and SiC, ten of this method's conduction edges were within about 0.8 eV, as often high as low. MgO's was about 3 eV too low, and that of an oxide of Al and Ti 1.5 eV too high. So a change in the barrier for electrons between insulators was no better than predicting none.", "caveats": ["By our own rule, a cell is partly crystallised if its cations' strongest Bragg peak is over half a perfect crystal's. Glassy ones have 0.15 to 0.4 of it, and some lie between.", "The hybrid's gaps of these glasses can miss those of real films by about 2 eV either way. Silica's is 9.9 eV against a measured 8.9 (Afanas'ev and Stesmans, 2000), and MgO's barriers on GaN are 2.3 eV for holes and 0.1 for electrons, against a measured 1.2 and 2.8 (Supardan and colleagues, 2019)."], "quench_ps": 13.8, "partly_crystallised": false, "density_g_cm3": 2.941, "optical_permittivity_zz": 2.671, "gap_ev": {"r2scan": 4.218, "hse06": 5.29, "dielectric_dependent_pbe0": 7.267, "dielectric_dependent_pbe0_with_vibrations": 6.928}, "cations": {"Al": {"anions_around": 4.45, "median_bond_angstrom": 1.807}, "Mg": {"anions_around": 5.2, "median_bond_angstrom": 2.05}}, "largest_force_left_ev_angstrom": 0.033, "structure_from_learned_potential": {"lattice_angstrom": [[11.14, 0.0, 0.0], [0.0, 11.14, 0.0], [0.0, 0.0, 11.14]], "sites_fractional": [["O", 0.395, 0.618, 0.5726], ["O", 0.176, 0.967, 0.9053], ["Mg", 0.4811, 0.4802, 0.5012], ["O", 0.6934, 0.1321, 0.5331], ["O", 0.3237, 0.7951, 0.9687], ["Al", 0.4188, 0.1671, 0.7668], ["Al", 0.658, 0.8973, 0.2153], ["O", 0.8933, 0.4061, 0.9038], ["O", 0.4994, 0.4654, 0.6994], ["Mg", 0.8093, 0.0341, 0.0765], ["O", 0.2797, 0.1972, 0.2949], ["O", 0.5147, 0.7507, 0.6931], ["Al", 0.7282, 0.5353, 0.557], ["O", 0.9466, 0.6598, 0.2676], ["Al", 0.5905, 0.1416, 0.2562], ["O", 0.5137, 0.8422, 0.1565], ["Al", 0.6683, 0.384, 0.3324], ["O", 0.4743, 0.2103, 0.6295], ["O", 0.3719, 0.0061, 0.7414], ["Al", 0.0022, 0.3192, 0.5082], ["Al", 0.5043, 0.7309, 0.5199], ["Mg", 0.3397, 0.8817, 0.1339], ["Al", 0.4148, 0.276, 0.0268], ["Al", 0.7632, 0.3191, 0.9183], ["Al", 0.0426, 0.0941, 0.5054], ["O", 0.8759, 0.6577, 0.9602], ["O", 0.6567, 0.0023, 0.3448], ["O", 0.1044, 0.7967, 0.3757], ["Al", 0.2406, 0.6758, 0.9049], ["O", 0.6094, 0.6156, 0.4991], ["Mg", 0.0178, 0.6113, 0.4398], ["O", 0.5013, 0.1868, 0.3884], ["O", 0.8249, 0.9595, 0.4911], ["Al", 0.8025, 0.0987, 0.3785], ["O", 0.1879, 0.5677, 0.0069], ["Al", 0.8612, 0.9441, 0.6503], ["Mg", 0.0121, 0.5435, 0.9503], ["O", 0.8129, 0.177, 0.9634], ["O", 0.1009, 0.0366, 0.3674], ["O", 0.6789, 0.7463, 0.2955], ["Al", 0.0696, 0.7451, 0.2288], ["Al", 0.2629, 0.0548, 0.3572], ["Al", 0.1767, 0.2927, 0.8543], ["Al", 0.2925, 0.5432, 0.1277], ["O", 0.0936, 0.7504, 0.8802], ["Al", 0.2171, 0.4589, 0.3892], ["O", 0.1106, 0.1132, 0.1306], ["O", 0.4687, 0.612, 0.8941], ["O", 0.9553, 0.5864, 0.7597], ["O", 0.883, 0.0489, 0.2436], ["Al", 0.0324, 0.0137, 0.2226], ["O", 0.8899, 0.8015, 0.7268], ["Al", 0.6613, 0.9716, 0.5158], ["Al", 0.1153, 0.8543, 0.5183], ["Al", 0.4403, 0.6106, 0.7362], ["O", 0.9133, 0.3624, 0.6292], ["O", 0.5121, 0.9016, 0.5206], ["O", 0.6321, 0.6446, 0.0775], ["O", 0.2998, 0.0656, 0.509], ["O", 0.6381, 0.0493, 0.1328], ["Al", 0.6279, 0.4369, 0.7793], ["Al", 0.5291, 0.5278, 0.019], ["O", 0.2987, 0.9136, 0.2973], ["Al", 0.279, 0.7541, 0.3487], ["O", 0.6617, 0.3804, 0.5055], ["O", 0.2836, 0.2437, 0.755], ["O", 0.2745, 0.8296, 0.5472], ["O", 0.6945, 0.7565, 0.8706], ["O", 0.0358, 0.9623, 0.5937], ["O", 0.7669, 0.8606, 0.1041], ["Al", 0.7961, 0.6349, 0.3237], ["O", 0.5143, 0.9121, 0.8941], ["O", 0.4321, 0.6168, 0.1394], ["O", 0.1075, 0.4231, 0.8142], ["Al", 0.3408, 0.9358, 0.8884], ["Al", 0.0244, 0.7235, 0.7398], ["O", 0.694, 0.9296, 0.674], ["O", 0.9171, 0.1875, 0.4602], ["Al", 0.9598, 0.4286, 0.7617], ["O", 0.2522, 0.2556, 0.0026], ["O", 0.4839, 0.1937, 0.9079], ["O", 0.0735, 0.1784, 0.8917], ["O", 0.4044, 0.4291, 0.0414], ["Mg", 0.5038, 0.7568, 0.9911], ["Al", 0.7537, 0.7299, 0.0231], ["Al", 0.8133, 0.6664, 0.8041], ["O", 0.2744, 0.6491, 0.7528], ["Al", 0.5782, 0.2336, 0.5189], ["Al", 0.9306, 0.1109, 0.8737], ["Al", 0.6061, 0.8489, 0.7762], ["Al", 0.4076, 0.2961, 0.3144], ["O", 0.7489, 0.4972, 0.2733], ["O", 0.0608, 0.8727, 0.1334], ["O", 0.9335, 0.9747, 0.9528], ["Mg", 0.8017, 0.2192, 0.6446], ["Al", 0.5341, 0.696, 0.2334], ["O", 0.2201, 0.6896, 0.2088], ["O", 0.1175, 0.2231, 0.5534], ["Al", 0.3755, 0.9547, 0.5864], ["O", 0.7086, 0.3021, 0.7672], ["O", 0.3454, 0.0295, 0.0254], ["O", 0.2156, 0.6113, 0.4384], ["O", 0.5134, 0.4173, 0.3228], ["O", 0.4366, 0.7187, 0.3649], ["Al", 0.0565, 0.8824, 0.9675], ["Mg", 0.1834, 0.2697, 0.174], ["O", 0.3308, 0.3721, 0.4571], ["O", 0.7298, 0.5515, 0.7187], ["O", 0.4771, 0.2266, 0.1655], ["Al", 0.2498, 0.6685, 0.5925], ["O", 0.0903, 0.7144, 0.5991], ["O", 0.7163, 0.2322, 0.303], ["Al", 0.1884, 0.1013, 0.9933], ["Mg", 0.2919, 0.2375, 0.5729], ["Mg", 0.525, 0.0513, 0.0056], ["O", 0.6377, 0.4262, 0.9429], ["O", 0.8469, 0.6003, 0.4774], ["O", 0.2402, 0.4316, 0.2328], ["O", 0.8856, 0.087, 0.7246], ["O", 0.0643, 0.4345, 0.4251]]}, "structure_after_r2scan": {"lattice_angstrom": [[11.276, -0.011, 0.019], [-0.011, 11.136, -0.146], [0.019, -0.146, 10.982]], "sites_fractional": [["O", 0.3966, 0.6178, 0.5706], ["O", 0.1765, 0.9633, 0.9034], ["Mg", 0.4829, 0.481, 0.4984], ["O", 0.6937, 0.1337, 0.5335], ["O", 0.3251, 0.792, 0.9652], ["Al", 0.4162, 0.167, 0.7658], ["Al", 0.6581, 0.898, 0.2153], ["O", 0.891, 0.4064, 0.9053], ["O", 0.5017, 0.4639, 0.6939], ["Mg", 0.8079, 0.0346, 0.0751], ["O", 0.2826, 0.1961, 0.2931], ["O", 0.5155, 0.7504, 0.6935], ["Al", 0.7268, 0.5377, 0.5553], ["O", 0.9467, 0.6617, 0.2673], ["Al", 0.5925, 0.1424, 0.2555], ["O", 0.5146, 0.8437, 0.1573], ["Al", 0.6692, 0.3844, 0.3307], ["O", 0.4735, 0.2081, 0.6285], ["O", 0.3711, 0.0061, 0.7417], ["Al", 0.0037, 0.3182, 0.5073], ["Al", 0.5049, 0.7312, 0.5199], ["Mg", 0.3406, 0.8781, 0.1335], ["Al", 0.4127, 0.2769, 0.0265], ["Al", 0.7618, 0.3196, 0.9181], ["Al", 0.0419, 0.093, 0.5071], ["O", 0.8722, 0.657, 0.9606], ["O", 0.6576, 0.0042, 0.3449], ["O", 0.1066, 0.7965, 0.3796], ["Al", 0.2348, 0.6754, 0.9048], ["O", 0.6101, 0.6169, 0.4967], ["Mg", 0.0165, 0.6102, 0.4392], ["O", 0.5044, 0.1885, 0.3883], ["O", 0.8231, 0.9589, 0.4906], ["Al", 0.8014, 0.0989, 0.379], ["O", 0.1863, 0.5672, 0.0062], ["Al", 0.8601, 0.9426, 0.6505], ["Mg", 0.0084, 0.5432, 0.9571], ["O", 0.8136, 0.1791, 0.9639], ["O", 0.1006, 0.04, 0.3649], ["O", 0.6789, 0.7484, 0.2967], ["Al", 0.0707, 0.7461, 0.2303], ["Al", 0.2605, 0.055, 0.3551], ["Al", 0.1754, 0.2925, 0.8547], ["Al", 0.2916, 0.5442, 0.1268], ["O", 0.0909, 0.7486, 0.8819], ["Al", 0.2176, 0.458, 0.3894], ["O", 0.1089, 0.1135, 0.1293], ["O", 0.4791, 0.6082, 0.8912], ["O", 0.9523, 0.5853, 0.7575], ["O", 0.8827, 0.0506, 0.2427], ["Al", 0.0301, 0.0162, 0.2209], ["O", 0.8886, 0.8008, 0.7263], ["Al", 0.662, 0.972, 0.5167], ["Al", 0.1193, 0.8524, 0.5254], ["Al", 0.4428, 0.6091, 0.7347], ["O", 0.9135, 0.3623, 0.6285], ["O", 0.5139, 0.9029, 0.5216], ["O", 0.6308, 0.6448, 0.0804], ["O", 0.2988, 0.0653, 0.5085], ["O", 0.6383, 0.0487, 0.1303], ["Al", 0.6263, 0.4378, 0.7797], ["Al", 0.5277, 0.5272, 0.0203], ["O", 0.298, 0.9121, 0.2982], ["Al", 0.2796, 0.7541, 0.3505], ["O", 0.6621, 0.3821, 0.5045], ["O", 0.2836, 0.2448, 0.7548], ["O", 0.2771, 0.8285, 0.5494], ["O", 0.6944, 0.7588, 0.872], ["O", 0.0349, 0.9619, 0.5938], ["O", 0.7681, 0.8616, 0.1056], ["Al", 0.7961, 0.6379, 0.3241], ["O", 0.5128, 0.9122, 0.8945], ["O", 0.4303, 0.6196, 0.138], ["O", 0.1044, 0.4212, 0.8163], ["Al", 0.3413, 0.9334, 0.8874], ["Al", 0.0202, 0.7218, 0.7406], ["O", 0.6948, 0.9298, 0.6758], ["O", 0.9173, 0.1854, 0.4621], ["Al", 0.9592, 0.4282, 0.7634], ["O", 0.2522, 0.2542, 0.0034], ["O", 0.4819, 0.1932, 0.9074], ["O", 0.0752, 0.1768, 0.8907], ["O", 0.4023, 0.4298, 0.0398], ["Mg", 0.5054, 0.7562, 0.9881], ["Al", 0.7515, 0.7289, 0.0254], ["Al", 0.8116, 0.6664, 0.8038], ["O", 0.2779, 0.6442, 0.754], ["Al", 0.5801, 0.2355, 0.522], ["Al", 0.9322, 0.1125, 0.8753], ["Al", 0.6067, 0.8494, 0.7768], ["Al", 0.4106, 0.2935, 0.314], ["O", 0.7508, 0.4973, 0.2745], ["O", 0.0604, 0.8723, 0.1345], ["O", 0.9358, 0.977, 0.9533], ["Mg", 0.8052, 0.2186, 0.6435], ["Al", 0.5348, 0.6983, 0.2327], ["O", 0.2194, 0.6899, 0.2082], ["O", 0.1175, 0.2238, 0.5533], ["Al", 0.3766, 0.9565, 0.5837], ["O", 0.7086, 0.3036, 0.7645], ["O", 0.343, 0.028, 0.0268], ["O", 0.2171, 0.6105, 0.4385], ["O", 0.5152, 0.4157, 0.3205], ["O", 0.4362, 0.7203, 0.365], ["Al", 0.0562, 0.884, 0.9681], ["Mg", 0.1822, 0.2694, 0.1762], ["O", 0.3315, 0.3726, 0.4554], ["O", 0.7272, 0.5522, 0.7192], ["O", 0.4784, 0.2247, 0.1626], ["Al", 0.2525, 0.6669, 0.5938], ["O", 0.0948, 0.7138, 0.6038], ["O", 0.7175, 0.2326, 0.3013], ["Al", 0.1894, 0.1, 0.9919], ["Mg", 0.2914, 0.2388, 0.5716], ["Mg", 0.5206, 0.0545, 0.008], ["O", 0.6362, 0.4239, 0.9457], ["O", 0.8465, 0.6042, 0.4791], ["O", 0.2377, 0.4328, 0.2305], ["O", 0.8854, 0.0872, 0.7249], ["O", 0.066, 0.433, 0.4251]]}, "run_times": ["r²SCAN and HSE06 on the channel's crystal in our DFT code (4 atoms): 11 s on 16 vCPUs (Intel Xeon).", "melt and quench of the insulator on the channel with PET-MAD, 10 runs (309 atoms): 1,320 to 1,928 s each on 16 vCPUs (AMD EPYC).", "r²SCAN relaxation of the stack in our DFT code, 10 runs (399 atoms): 326 to 770 s each on 16 vCPUs (AMD EPYC, Intel Xeon).", "melt, quench and vibrations of the glass with PET-MAD, on its energy's gradient, 6 runs (120 atoms): 5,809 to 6,019 s each on 4 vCPUs (AMD EPYC).", "r²SCAN relaxation of the glass in our DFT code, 6 runs (120 atoms): 62 to 354 s each on 16 vCPUs (AMD EPYC, Intel Xeon).", "levels of the glass in our DFT code, once with HSE06 and twice with dielectric-dependent PBE0, 6 runs (120 atoms): 157 to 385 s each on 16 vCPUs (AMD EPYC, Intel Xeon)."]}